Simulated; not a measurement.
{"property": "binding of a point defect to a dislocation", "host": "GaAs", "host_structure": "zinc-blende", "dislocation": "Frank partial of vacancy type", "burgers_vector": "1/3⟨111⟩, 3.27 Å long", "line": "⟨110⟩", "fault_plane": "{111}", "core": "Ga core", "form": "a bonding that the learned potential proposed, split or spread over 8 Å", "defect": "S in place of As", "series": ["Substitutes for As, and its vacancy, at the Frank partial of vacancy type (Ga core) in GaAs, by defect", "S in place of As at the dislocations of GaAs, by dislocation"], "definition": "The defect's energy in the perfect crystal less that at its best place found at the core, each over the same cell without it, so that a positive value means attraction. The defect is defined by the atoms added and removed, and may take any shape. The main value has the Fermi level at the middle of each method's own gap, and on each side the charge that HSE06 makes stable there, among those found. The cores' own bands keep their filling.", "cell": "A periodic cell of 616 atoms, 16.0 Å long along the line, has two straight dislocations of opposite sign, joined by a ribbon of intrinsic stacking fault. Each lies 18 Å from the nearest other, and the cell was strained to cancel its mean stress, except along the line. The two cores are chemically unlike, and can carry opposite charges, which shifts each one's electrostatic potential. One dislocation takes the defect.", "method": "Plane-wave PAW DFT in our DFT code, at 0 K, with no vibrations or spin–orbit coupling. Every run has a cutoff of 330 eV (the middle of its fade, and below the program's default for many elements), with our DFT code's larger frozen core for As, and Gaussian smearing of 0.01 eV. r²SCAN relaxed the structures, at its own lattice. The values in HSE06 and a dielectric-dependent r²SCAN hybrid (8.6% exact exchange, which is 1/ε∞ in r²SCAN) are single points on those. Each supercell's energy follows our DFT code's search for lower electronic states, magnetic ones included. The reference is a perfect supercell of 576 atoms with the same length along the line. Forces are under 0.02 eV/Å, at the k-point (¼, ¼, ¼). Charged cells have Kumagai and Oba's correction, with r²SCAN's static permittivity (a mean of 13.7), and the two cells are aligned by the potential at the atoms farthest from the cores. A charge counts only where our own test finds its carriers bound to the defect, and not spread through the cell or along a core. A carrier that only a hybrid's own relaxation would trap is missed.", "search": "At the core the learned potential PET-MAD made 61 relaxations, from unlike sites and from random leaps. At each charge of the main search another learned potential relaxed 41 starts. DFT relaxed 15 structures: the lowest of those and some sites picked for their strain or bonding, and at other charges its own lowest and some with a bond opened. The perfect crystal was searched likewise, with 3 in DFT.", "known_errors": "This kind of calculation missed its small check against measurements. In Si, r²SCAN binds neutral O 44% and neutral B 90% more strongly than measured, and neutral Au 53% more weakly, though measurements average over sites. A weaker check of sites, mostly against images of nitride alloys, passed with 9 of 10: in eight cases in GaN, AlN and diamond (four from one experiment) r²SCAN puts the solute on the observed side of the core, as its size alone would, and in GaN it picks the dislocation that gathers more Al, but not the one that gathers more Mg. Binding energies in other hosts, and the charge levels, are unchecked. In 15 repeats, a cell with 1.8 times the atoms changed r²SCAN's binding by 0.025 eV (3%) on average, and by up to 0.08 eV (20%) for a charged dopant in GaAs. In 5, a longer line changed it by 0.016 eV (1%) on average. In 29 random cases, two searches from different seeds, one twice as wide and neither with exchanges of atoms, gave main values within 0.05 eV in 25. For a vacancy and an interstitial in SiC they differed by 0.6 and 0.7 eV (19 and 66%). In 6 cases the energy at some charge differed by over 0.1 eV, so the other charges and the levels are less sure. On 67 bindings in 14 semiconductors, r²SCAN in VASP differed by 0.024 eV (2%) on average, and at most by 0.18 eV (43%), for Cu in InP. That leaves out five in which VASP ended in another spin state, and those in which it gave no value. In 58 tests of r²SCAN, PBEsol and RPBE on small cells, these settings gave forces within 0.5% of those at 600 eV with the default cores.", "doubts": ["A charged defect's binding here includes the electrostatic potential of a charged line, which depends on the distance to the other core, and in a real crystal on its screening."], "charge": {"at_the_core": 1, "in_the_perfect_crystal": 1}, "binding_energy_eV": {"r²SCAN": 0.45, "HSE06": 0.45, "dielectric-dependent r²SCAN hybrid": 0.46}, "agreement": "All find attraction. They span 0.01 eV, or 2% of their mean size.", "second_code": {"about": "r²SCAN single points on the same structures and k-points, in VASP at 520 eV with its own PAW files and from the same starting moments, with the charge +1 on both sides.", "binding_eV": {"VASP": 0.45, "our DFT code": 0.45}}, "by_charge": {"+1": {"r²SCAN at the core": "4 Ga at 2.40–2.47 Å, 0.0 μB", "r²SCAN in the perfect crystal": "4 Ga at 2.49 Å, 0.0 μB", "binding_eV": {"r²SCAN": 0.45, "HSE06": 0.45}}, "0": {"r²SCAN at the core": "leaves electrons in a band", "r²SCAN in the perfect crystal": "leaves electrons in a band"}, "−1": {"r²SCAN at the core": "leaves electrons in a band", "r²SCAN in the perfect crystal": "leaves electrons in a band"}}, "charge_levels": {"about": "Transitions between the charges that count, in eV above the perfect crystal's valence edge, so with no shallow, hydrogen-like ones. HSE06 has only the charges that r²SCAN makes stable in or near its gap, at the core or in the crystal. The core's are given only within the window in which the clean core stays neutral, as judged by the clean array's bands and by opening a bond to trap two carriers.", "r²SCAN": {"crystal's_gap": 0.96, "in_the_perfect_crystal": "none found", "window": [0.09, 0.85], "at_the_core": "none found", "binding_eV_with_the_Fermi_level_at_the_window's_ends": [0.45, 0.45]}, "HSE06": {"crystal's_gap": 1.36, "in_the_perfect_crystal": "none found", "window": [0.1, 1.22], "at_the_core": "none found", "binding_eV_with_the_Fermi_level_at_the_window's_ends": [0.45, 0.45]}}, "by_place": {"about": "r²SCAN's binding at each unlike place that it relaxed, with the charge +1 there and in the perfect crystal.", "columns": ["x from the core's middle (Å)", "y", "the clean site's volume (% over the crystal's)", "nearest atoms", "binding (eV)"], "rows": [[-0.3, -3.7, -5.3, "4 Ga at 2.40–2.47 Å", 0.45], [-0.3, -3.8, -4.8, "4 Ga at 2.42–2.47 Å", 0.42], [0.0, 5.6, -0.9, "4 Ga at 2.42–2.47 Å", 0.41], [-2.4, 2.6, -1.0, "4 Ga at 2.37–2.47 Å", 0.35], [-1.3, -0.6, -3.0, "3 Ga at 2.37–2.43 Å", 0.2], [-1.3, -0.6, -7.1, "3 Ga at 2.37–2.42 Å", 0.19], [14.7, -5.6, 0.1, "4 Ga at 2.48–2.50 Å", -0.05, "between the dislocations"], [5.3, 1.4, 14.7, "3 Ga at 2.43–2.48 Å", -0.18]]}, "structures_in_r²SCAN": {"about": "Of the main states. Atoms are given in Å from the guest, with z along the line, and at the core y normal to {111}. The crystal's nearest neighbours are 2.45 Å apart. A Löwdin charge depends on its basis, and suits only a comparison of the two places.", "clean_core": {"period_ang": 8.02, "in_8.02_ang_of_line": {"rings_of_3_4_5_or_7_atoms": {"4": 2, "5": 7, "7": 6}, "atoms_without_their_four_usual_neighbours": {"As bonded to 5 Ga": 2, "Ga bonded to 3 As and 1 Ga": 6}}, "shortest_and_longest_bonds_ang": {"Ga–As": [2.38, 2.72], "Ga–Ga": [2.4, 2.47]}, "least_and_greatest_bond_angle_deg": [75, 157]}, "at_the_core": {"ang_from_the_core's_middle": 3.7, "side": "level with its middle", "clean_site's_Voronoi_volume_percent_over_the_crystal's": -5.3, "clean_site's_neighbours": {"Ga": 4}, "electron's_potential_energy_at_the_clean_site_over_the_far_atoms'_eV": 0.29, "nearest_atoms": "4 Ga at 2.40–2.47 Å", "ang_off_its_site": 0.02, "host_atoms_that_moved_over_0.3_bonds": 0, "Lowdin_charge_e": -0.08, "moment_added_to_the_cell_muB": 0.0, "charge_correction_eV": 0.06, "atoms": ["S 0.00 0.00 0.00", "Ga 0.01 -2.40 -0.01", "Ga -1.09 0.78 -2.03", "Ga -1.09 0.79 2.03", "Ga 2.07 1.36 0.00", "Ga 0.98 3.49 -0.02", "As 1.26 -2.96 -2.00", "As 1.27 -2.99 1.96", "As -0.77 3.20 -1.98", "As -0.75 3.21 1.98", "As -3.33 -0.16 -1.97", "As -3.33 -0.16 1.99", "As 0.03 -0.05 3.99", "As 0.03 -0.05 -4.01", "As 3.38 0.87 -1.99", "As 3.38 0.88 2.00", "As -2.22 -3.40 0.01", "Ga 3.41 -1.63 2.00", "Ga 3.41 -1.63 -1.99"]}, "in_the_perfect_crystal": {"nearest_atoms": "4 Ga at 2.49 Å", "ang_off_its_site": 0.0, "host_atoms_that_moved_over_0.3_bonds": 0, "Lowdin_charge_e": -0.1, "moment_added_to_the_cell_muB": 0.0, "charge_correction_eV": 0.06, "atoms": ["S 0.00 0.00 0.00", "Ga 2.34 0.83 0.00", "Ga -1.17 0.83 2.03", "Ga 0.00 -2.49 0.00", "Ga -1.17 0.83 -2.03", "As -1.15 3.27 1.99", "As -1.15 3.27 -1.99", "As 2.29 3.27 0.00", "As -3.47 -0.01 1.99", "As -3.47 -0.01 -1.99", "As 3.45 -0.01 -2.01", "As 3.45 -0.01 2.01", "As 1.16 -3.25 2.01", "As 1.16 -3.25 -2.01", "As -2.32 -3.25 0.00", "As 0.01 -0.01 4.00", "As 0.01 -0.01 -4.00"]}}, "run_times": ["r²SCAN relaxation of the host alone in the dipole's cell, with a search for lower electronic states, in our DFT code (616 atoms): 56 s on one H200.", "a search of a defect's sites and shapes, with the learned potential PET-MAD, 2 runs (576 to 616 atoms): 141 to 215 s each on 16 vCPUs (AMD EPYC).", "r²SCAN relaxation of the defect in the dipole's cell, with a search for lower electronic states, in our DFT code, 15 runs (616 atoms): 54 to 306 s each on one H100.", "relaxations with a learned potential, and not DFT, 6 runs (576 to 616 atoms): 4 to 8 s each on one shared H100.", "HSE06 single point of the defect in the dipole's cell, with a search for lower electronic states, in our DFT code (616 atoms): 120 s on one H100.", "HSE06 single point of the host alone in the dipole's cell, with a search for lower electronic states, in our DFT code (616 atoms): 108 s on one H200.", "r²SCAN relaxation of carriers that the clean core traps, in the dipole's cell, with a search for lower electronic states, in our DFT code, 2 runs (616 atoms): 59 to 102 s each on one H200.", "HSE06 single point of carriers that the clean core traps, in the dipole's cell, with a search for lower electronic states, in our DFT code (616 atoms): 102 s on one H200.", "dielectric-dependent r²SCAN hybrid single point of the defect in the dipole's cell, with a search for lower electronic states, in our DFT code (616 atoms): 155 s on one H100.", "dielectric-dependent r²SCAN hybrid single point of the host alone in the dipole's cell, with a search for lower electronic states, in our DFT code (616 atoms): 134 s on one H200.", "r²SCAN relaxation of the host alone in the perfect supercell, with a search for lower electronic states, in our DFT code (576 atoms): 41 s on one H100.", "r²SCAN relaxation of the defect in the perfect supercell, with a search for lower electronic states, in our DFT code, 3 runs (576 atoms): 45 to 90 s each on one H200.", "HSE06 single point of the defect in the perfect supercell, with a search for lower electronic states, in our DFT code (576 atoms): 91 s on one H200.", "HSE06 single point of the host alone in the perfect supercell, with a search for lower electronic states, in our DFT code (576 atoms): 87 s on one H200.", "dielectric-dependent r²SCAN hybrid single point of the defect in the perfect supercell, with a search for lower electronic states, in our DFT code (576 atoms): 111 s on one H200.", "dielectric-dependent r²SCAN hybrid single point of the host alone in the perfect supercell, with a search for lower electronic states, in our DFT code (576 atoms): 114 s on one H200."]}